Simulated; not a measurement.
{"step": "Rh(acac)(cod)* → Rh(acac)* + cod*", "covered_by": "Al*, 10 in the cell, or 5.6 a nm²", "abbreviations": {"acac": "acetylacetonate, C5H7O2", "cod": "1,5-cyclooctadiene, C8H12"}, "face": "Rh(211)", "about": "Part of a network of reactions for the thermal atomic layer deposition of Rh on itself. The slab was cut from the crystal at rev-vdW-DF2's lattice (a = 3.811 Å), and is 8.4 Å thick, with its lowest 50% of atoms held. It has (111) terraces three atoms wide, between (100) steps. In rev-vdW-DF2's tests of this slab with Cl, CO and an adatom, a finer k-mesh than the energies' moved an energy of adsorption by up to 0.02 eV (1.3%), a wider cell (where the site was the same) by 0.006 eV (0.4%), and more held layers by 0.03 eV (1.7%), where the percentages are of those energies' mean size. The clean slab has no moment in rev-vdW-DF2, but r²SCAN+rVV10 has a magnetic state that is 2 meV an atom lower, which isn't used.", "method": "Plane-wave PAW DFT in our DFT code. rev-vdW-DF2 made the structures and vibrations, from starts that learned potentials proposed, and r²SCAN+rVV10, optB88-vdW and RPBE are single points on those structures. optB88-vdW is close kin to rev-vdW-DF2, so their agreement shows little. RPBE has no dispersion, so it binds large fragments too weakly, to the slab and to each other. A star marks what is adsorbed. Energies are electronic, with no zero-point energy unless they say so. PET-MAD ran with D3 dispersion. The slab is Rh120, with its lowest 60 atoms held, in a cell of 1.78 nm² by 27.5 Å, with a dipole correction. Its k-mesh is 2×2 shifted for structures and 2×2 shifted for energies, which are extrapolated from a Gaussian smearing of 0.2 eV. Each energy had a search for lower electronic states. rev-vdW-DF2's also tested for a magnet, and the other methods have spin only where it found one. In a bond or a structure the slab's atoms are marked (s) and the layer's (l), and z is from the slab's highest atom under the layer alone. Atoms count as bonded within 1.22 times the sum of their covalent radii plus 0.1 Å, and hollows of different stacking aren't told apart. Wavenumbers are with the slab held still, so by the reduced mass the stretch of a bond to one of its atoms is too low, by up to about half where that atom is much the lighter. The layer is held still too, so the stretch of a heavy atom's bond to one of its light atoms can be several times too low. The layer serves as the surface. Its atoms stay near their places in the lowest arrangement found in which all touch the slab, and none of the slab's moves by over about 1.8 Å. Each energy is taken against that layer alone. Whatever the equation names is added to the whole layer. Whether such a layer would form, or last at a process's temperature, isn't tested here. Each reactant and product is at its lowest found, in a cell of its own with the whole layer.", "the_layer_alone_in_rev-vdW-DF2": {"copies_by_their_bonds": {"Al to 5 Rh": 10}, "contacts_of_bonding_length_between_copies": {"Al–Al": 10}}, "search": "The learned potential PET-MAD began 32 scans, and refined the lowest. DFT tried 2 of its lowest paths, and a lower one may exist. Moves between sites are taken to be faster than the step.", "known_errors": ["Against 15 barriers of small molecules on Ru, Rh, Ir and NiAl, derived from measurements (three are those of functionals that match molecular beams, one of them RPBE), the mean absolute error was 0.41 eV (46% of the mean size) in rev-vdW-DF2, 0.50 (55%) in r²SCAN+rVV10, 0.35 (39%) in optB88-vdW and 0.16 (18%) in RPBE. On average rev-vdW-DF2 put the 7 from the gas 0.56 eV (77%) too low, the 5 splittings on the surface 0.29 eV (31%) too low and the 3 recombinations 0.28 eV (22%) too high. In rev-vdW-DF2, 29 differences between them of over 0.2 eV (0.87 on average) were 58% off, and 86% had the right sign. So rev-vdW-DF2 missed our pass mark (0.2 eV and 25%, with differences under 50% off and 85% right in sign). RPBE met it. Trends between faces are barely tested. No measured case had a halogen, a precursor or a large ligand, or was on Mo or a silicide.", "In all 26 whole reactions that were checked against tabulated enthalpies (of metal halides, carbonyls and RuO₄), all four methods put the way from the gaseous precursor to the film too far uphill, by a mean 1.6 to 1.9 eV a molecule (47% to 57% of the mean size). Their spread doesn't show this error, and how it's shared among the steps is unknown.", "That check is of clean faces. Among spectators only two values were checked, water's binding among O on Ru and CO's barrier to burning among O on Rh (with 0.44 of a layer, against the measured 0.5), and the mean absolute error was 0.18 eV (20% of the mean size) in rev-vdW-DF2, 0.33 (37%) in r²SCAN+rVV10, 0.18 (21%) in optB88-vdW and 0.27 (30%) in RPBE. These are too few for a pass.", "A lower arrangement may exist. A fragment that is no step's reactant has seldom had such a start.", "Of 161 random states and tops on covered faces, a search twice as long from another seed found one lower by over 0.1 eV for 29 (18%), by 1.12 eV at most, and only a higher one for 25. It found one for 1 of the 2 that had none.", "In 14 random cases with no spin in the narrower cells, VASP's r²SCAN+rVV10 gave the saddles' heights over their two ends within 0.008 eV of this program's on average (1.0% of their mean size), and 0.04 eV at worst."], "outcome": "The top is a saddle that was converged on DFT's forces, with a negative curvature along its mode. DFT relaxations from its two sides gave the structures before and after it. Those could stop at 0.05 eV/Å, so either may be a shelf and no true minimum.", "top_above_the_reactants_eV": {"covered": {"rev-vdW-DF2": 0.9, "r²SCAN+rVV10": 1.01, "optB88-vdW": 0.88, "RPBE": 0.75, "range": "0.26 eV, 29% of their mean size (0.13 eV without RPBE)"}, "clean": {"rev-vdW-DF2": 0.58, "r²SCAN+rVV10": 0.65, "optB88-vdW": 0.45, "RPBE": 0.35}}, "top_above_the_free_molecule_eV": {"covered": {"rev-vdW-DF2": -2.3, "r²SCAN+rVV10": -2.75, "optB88-vdW": -2.52, "RPBE": 0.35, "range": "3.10 eV, 157% of their mean size (0.45 eV without RPBE)", "signs": "differ, but only by RPBE's"}, "clean": {"rev-vdW-DF2": -2.93, "r²SCAN+rVV10": -3.6, "optB88-vdW": -3.0, "RPBE": 0.19}}, "rise_of_the_top_from_the_clean_face_eV": {"rev-vdW-DF2": 0.63, "r²SCAN+rVV10": 0.85, "optB88-vdW": 0.48, "RPBE": 0.16, "range": "0.69 eV, 130% of their mean size (0.37 eV without RPBE)", "signs": "agree"}, "rates": {"about": "By transition-state theory, at kT/h over the highest in free energy of the top and the two sides, with no tunnelling, diffusion or count of equivalent paths. Where two fragments meet, a constant is per site, and is to be multiplied by both coverages. The adsorbate's atoms vibrate harmonically on a rigid slab, with imaginary modes and those under 50 cm⁻¹ raised to that, which understates the entropy of what is loosely bound. They leave out the layer's own vibrations and the entropy of its arrangements. The products apart have no energy here, so no rise to them is counted.", "°C": [200, 300, 400], "forward": {"rev-vdW-DF2_zero_point_change_to_the_top_eV": -0.03, "rev-vdW-DF2_prefactor_over_the_top_at_300_°C_per_s": "3.5e+13", "log10_rate_constant_per_s": {"rev-vdW-DF2": [4.1, 5.8, 7.0], "r²SCAN+rVV10": [3.0, 4.9, 6.3], "optB88-vdW": [4.4, 6.1, 7.2], "RPBE": [5.8, 7.2, 8.2], "range": [2.8, 2.3, 1.9], "range_without_RPBE": [1.4, 1.2, 0.9]}}, "from_the_gas": {"about": "Of an ideal gas that is trapped at every collision, and then either leaves or takes this step, on 15 sites a nm².", "collisions_per_site_and_s_at_10_Pa": [4600.0, 4200.0, 3800.0], "log10_chance_per_collision": {"rev-vdW-DF2": [0.0, 0.0, 0.0], "r²SCAN+rVV10": [0.0, 0.0, 0.0], "optB88-vdW": [0.0, 0.0, 0.0], "RPBE": [-9.6, -8.9, -8.4], "range": [9.6, 8.9, 8.4], "range_without_RPBE": [0.0, 0.0, 0.0]}}}, "in_rev-vdW-DF2": {"apart": {"Rh(acac)(cod)*": "Rh to 1 Al and 2 Rh; O to 2 Al (×2); C to 1 Rh"}, "along_the_path": {"before": {"eV_against_the_top_on_the_structures_mesh": -0.71, "parting_Rh1–C28_Å": 2.23, "bonded": "Rh to 2 Al and 2 Rh; C to 1 Rh (×2); O to 1 Rh; C to 1 Al and 1 Rh; O to 2 Al"}, "top": {"eV_against_the_top_on_the_structures_mesh": 0.0, "parting_Rh1–C28_Å": 2.57, "bonded": "Rh to 2 Al and 3 Rh; C to 1 Rh; C to 1 Al and 1 Rh; O to 2 Al"}, "after": {"eV_against_the_top_on_the_structures_mesh": -0.2, "parting_Rh1–C28_Å": 3.39, "bonded": "Rh to 2 Al and 3 Rh; C to 1 Rh; C to 1 Al and 1 Rh; O to 2 Al"}}, "at_the_top": {"bonds_to_the_slab_Å": {"Rh1–Al(l)": [2.44, 2.46], "Rh1–Rh(s)": [2.61, 2.76, 2.99], "C8–Rh(s)": [2.19], "C10–Rh(s)": [2.14], "C10–Al(l)": [2.46], "O15–Al(l)": [1.88, 2.0]}, "own_bonds_Å": {"C2–C6": 1.52, "Rh1–O7": 2.11, "C6–O7": 1.26, "C6–C8": 1.44, "C8–C10": 1.5, "C10–C11": 1.54, "C10–O15": 1.47, "C16–C18": 1.34, "C18–C20": 1.5, "C20–C23": 1.54, "C23–C26": 1.5, "C26–C28": 1.36, "C28–C30": 1.51, "C16–C33": 1.5, "C30–C33": 1.54}, "bader_charge_e": -2.04, "bader_charges_e": {"Rh1": -0.61, "C2": 0.01, "C6": 0.81, "O7": -1.12, "C8": -0.1, "C10": 0.28, "C11": 0.01, "O15": -1.36, "C16": -0.06, "C18": -0.06, "C20": 0.06, "C23": 0.03, "C26": -0.08, "C28": -0.07, "C30": 0.06, "C33": 0.04}, "work_function_eV": {"the_layer_alone": 4.77, "with_it": 4.01}, "wavenumbers_cm-1": "50i 31 45 64 82 90 97 103 118 129 140 152 157 175 192 224 231 240 246 255 266 274 300 311 354 372 432 461 465 508 513 516 583 636 643 657 683 708 710 774 816 829 834 879 880 926 935 950 968 981 983 985 998 1002 1007 1012 1053 1082 1116 1143 1172 1182 1209 1220 1242 1254 1298 1305 1332 1334 1335 1343 1374 1379 1382 1392 1399 1406 1410 1411 1424 1427 1462 1477 1577 1655 2840 2852 2888 2889 2914 2919 2926 2931 2944 2960 2965 2988 2993 2994 2996 3001 3012 3034 3037", "structure_Å": "Rh1 0.00 0.00 1.55; C2 3.40 -1.73 3.69; H3 3.05 -1.95 4.71; H4 4.22 -2.41 3.44; H5 3.77 -0.69 3.68; C6 2.22 -1.86 2.75; O7 1.35 -0.95 2.87; C8 2.12 -3.06 1.95; H9 2.90 -3.76 2.27; C10 0.90 -3.88 1.65; C11 0.98 -5.12 2.57; H12 0.99 -4.78 3.62; H13 1.88 -5.71 2.36; H14 0.11 -5.79 2.46; O15 -0.46 -3.35 1.84; C16 0.65 3.18 3.21; H17 1.30 3.57 2.41; C18 -0.54 3.79 3.35; H19 -0.75 4.60 2.64; C20 -1.62 3.47 4.34; H21 -2.25 4.36 4.48; H22 -1.20 3.25 5.33; C23 -2.55 2.33 3.90; H24 -3.33 2.17 4.67; H25 -3.13 2.65 3.01; C26 -1.98 0.97 3.62; H27 -2.72 0.27 3.22; C28 -0.77 0.44 3.96; H29 -0.71 -0.65 3.87; C30 0.33 1.09 4.76; H31 0.97 0.29 5.16; H32 -0.10 1.61 5.63; C33 1.26 2.05 3.98; H34 2.01 2.46 4.69; H35 1.85 1.44 3.27; Rh(s) 0.13 1.24 -0.74; Rh(s) 0.70 -1.38 -0.73; Rh(s) 2.55 0.37 0.04; Al(l) -1.33 -1.91 0.77; Al(l) -2.14 0.71 0.61; Rh(s) 3.09 -2.31 0.13; Rh(s) 1.18 -4.10 -0.46; Al(l) -1.22 -4.54 0.60"}}, "doubts": ["Some of these results are doubtful; see the notes after them."], "notes_on_the_results": {"doubts": ["On PET-MAD 23 of 112 starts of Rh(acac)(cod)* broke up, so it may split as it lands. Its state is only the lowest that stayed whole."]}, "run_times": ["a search for a fragment's layers with the learned potential PET-MAD (160 atoms): 5,094 s on 16 vCPUs (Intel Xeon).", "anneals by molecular dynamics, and relaxations with a learned potential, and not DFT (130 atoms): 38 s on one shared H100.", "relaxations with a learned potential, and not DFT (130 atoms): 1 s on one shared H100.", "rev-vdW-DF2 relaxation of a slab in our DFT code, 3 runs (130 atoms): 169 to 191 s each on 16 vCPUs (AMD EPYC, Intel Xeon).", "rev-vdW-DF2 single point on a slab in our DFT code, with a search for lower electronic states, 4 runs (130 to 165 atoms): 129 to 1,465 s each on 16 vCPUs (Intel Xeon).", "a search for a fragment's poses with the learned potential PET-MAD (165 atoms): 4,633 s on 16 vCPUs (Intel Xeon).", "a search for a step's saddles with the learned potential PET-MAD (165 atoms): 3,914 s on 16 vCPUs (Intel Xeon).", "rev-vdW-DF2 search for a saddle and its ends in our DFT code, with the learned potential PET-MAD choosing the steps (165 atoms): 5,631 s on 16 vCPUs (Intel Xeon).", "r²SCAN+rVV10 single point on a slab in our DFT code, with a search for lower electronic states, 2 runs (130 to 165 atoms): 261 to 1,172 s each on 16 vCPUs (AMD EPYC, Intel Xeon).", "optB88-vdW single point on a slab in our DFT code, with a search for lower electronic states, 2 runs (130 to 165 atoms): 231 to 264 s each on 16 vCPUs (Intel Xeon).", "RPBE single point on a slab in our DFT code, with a search for lower electronic states, 2 runs (130 to 165 atoms): 115 to 273 s each on 16 vCPUs (AMD EPYC, Intel Xeon).", "rev-vdW-DF2 force constants of an adsorbate by finite differences in our DFT code, 6 runs (165 atoms): 2,120 to 7,096 s each on 16 vCPUs (AMD EPYC, Intel Xeon)."]}